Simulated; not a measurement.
{"material": "amorphous B₁O₀.₆N₀.₆ on GaN", "family": "amorphous insulators on GaN and silicon carbide", "design": {"channel": "GaN", "host": "B", "guest": null, "share": 0.2, "nitrogen": 0.5}, "what": "one periodic stack of amorphous B₁O₀.₆N₀.₆ and GaN(0001), with two interfaces", "formula": "Ga120B69H18N165O45", "method": "Quenched from the melt with the learned potential PET-MAD, and partly relaxed in r²SCAN with the channel's inner planes held. The barriers use this stack's line-up, HSE06 edges for the channel, and dielectric-dependent PBE0 edges for the vibrating glass. The channel is two mirrored halves, whose backs are capped with hydrogen and face each other across a gap.", "check_against_measurements": {"summary": "Barriers for holes were compared with 18 photoemission values from three groups, mostly of simple oxides on GaN. A change of insulator within one group's values was 0.63 eV off, against 1.03 eV for predicting no change, but among the metal oxides alone it was hardly better than predicting no change. Barriers for electrons failed the same check (1.6 eV off, no better than no change), and oxynitrides, the interface's own dipole and the other properties are unchecked.", "properties": {"barrier for holes": {"bar": "missed, with an error in a change of 0.63 eV, where 0.5 was allowed and predicting no change gives 1.03", "least_change_taken_as_resolved": "0.65 eV"}}, "failed": {"barrier for electrons": "an error in a change of 1.63 eV, against a bar of 0.50 and 1.60 for predicting no change"}}, "known_limit": "Against 12 measured cases on GaN and SiC, ten of this method's conduction edges were within about 0.8 eV, as often high as low. MgO's was about 3 eV too low, and that of an oxide of Al and Ti 1.5 eV too high. So a change in the barrier for electrons between insulators was no better than predicting none.", "caveats": ["By our own rule, a cell is partly crystallised if its cations' strongest Bragg peak is over half a perfect crystal's. Glassy ones have 0.15 to 0.4 of it, and some lie between.", "The hybrid's gaps of these glasses can miss those of real films by about 2 eV either way. Silica's is 9.9 eV against a measured 8.9 (Afanas'ev and Stesmans, 2000), and MgO's barriers on GaN are 2.3 eV for holes and 0.1 for electrons, against a measured 1.2 and 2.8 (Supardan and colleagues, 2019)."], "quench_ps": 13.8, "partly_crystallised": false, "strongest_bragg_peak_of_the_cations": 0.135, "barriers_ev": {"electrons": null, "holes": null}, "r2scan_gap_at_one_k_point_ev": 0.147, "largest_force_left_ev_angstrom": 1.198, "structure_from_learned_potential": {"lattice_angstrom": [[9.567, 5.524, 0.0], [-9.567, 5.524, 0.0], [0.0, 0.0, 47.728]], "sites_fractional": [["Ga", 0.9958, 0.4957, 0.5875], ["Ga", 0.1659, 0.8285, 0.5878], ["Ga", 0.9975, 0.0055, 0.5859], ["Ga", 0.1662, 0.3262, 0.5819], ["Ga", 0.3327, 0.6632, 0.5854], ["Ga", 0.3287, 0.161, 0.59], ["Ga", 0.5016, 0.4948, 0.5887], ["Ga", 0.6625, 0.8249, 0.5853], ["Ga", 0.5028, 0.9975, 0.5852], ["Ga", 0.6716, 0.3412, 0.5888], ["Ga", 0.835, 0.6623, 0.5878], ["Ga", 0.8305, 0.1574, 0.5889], ["N", 0.1636, 0.6597, 0.5738], ["N", 0.3334, 0.9961, 0.5753], ["N", 0.1691, 0.1639, 0.5722], ["N", 0.334, 0.4962, 0.575], ["N", 0.4979, 0.829, 0.5718], ["N", 0.4959, 0.3242, 0.5749], ["N", 0.6683, 0.6605, 0.5748], ["N", 0.8265, 0.994, 0.5733], ["N", 0.6706, 0.1703, 0.576], ["N", 0.8372, 0.5018, 0.5722], ["N", 0.0002, 0.835, 0.5759], ["N", 0.9975, 0.3265, 0.5762], ["Ga", 0.1659, 0.6658, 0.533], ["Ga", 0.3331, 1.0, 0.5337], ["Ga", 0.1679, 0.1654, 0.5319], ["Ga", 0.3352, 0.5008, 0.5327], ["Ga", 0.4999, 0.8331, 0.5319], ["Ga", 0.4994, 0.3313, 0.5341], ["Ga", 0.6673, 0.6653, 0.5333], ["Ga", 0.8324, 0.9994, 0.5327], ["Ga", 0.6677, 0.1684, 0.5338], ["Ga", 0.8333, 0.5003, 0.5325], ["Ga", 0.9998, 0.8329, 0.5338], ["Ga", 0.9983, 0.3327, 0.5331], ["N", 0.0, 0.5, 0.52], ["N", 0.1667, 0.8333, 0.52], ["N", 0.0, 0.0, 0.52], ["N", 0.1667, 0.3333, 0.52], ["N", 0.3333, 0.6667, 0.52], ["N", 0.3333, 0.1667, 0.52], ["N", 0.5, 0.5, 0.52], ["N", 0.6667, 0.8333, 0.52], ["N", 0.5, 0.0, 0.52], ["N", 0.6667, 0.3333, 0.52], ["N", 0.8333, 0.6667, 0.52], ["N", 0.8333, 0.1667, 0.52], ["Ga", 0.0, 0.5, 0.479], ["Ga", 0.1667, 0.8333, 0.479], ["Ga", 0.0, 0.0, 0.479], ["Ga", 0.1667, 0.3333, 0.479], ["Ga", 0.3333, 0.6667, 0.479], ["Ga", 0.3333, 0.1667, 0.479], ["Ga", 0.5, 0.5, 0.479], ["Ga", 0.6667, 0.8333, 0.479], ["Ga", 0.5, 0.0, 0.479], ["Ga", 0.6667, 0.3333, 0.479], ["Ga", 0.8333, 0.6667, 0.479], ["Ga", 0.8333, 0.1667, 0.479], ["N", 0.1667, 0.6667, 0.4656], ["N", 0.3333, 1.0, 0.4656], ["N", 0.1667, 0.1667, 0.4656], ["N", 0.3333, 0.5, 0.4656], ["N", 0.5, 0.8333, 0.4656], ["N", 0.5, 0.3333, 0.4656], ["N", 0.6667, 0.6667, 0.4656], ["N", 0.8333, 1.0, 0.4656], ["N", 0.6667, 0.1667, 0.4656], ["N", 0.8333, 0.5, 0.4656], ["N", 0.0, 0.8333, 0.4656], ["N", 1.0, 0.3333, 0.4656], ["Ga", 0.1667, 0.6667, 0.4246], ["Ga", 0.3333, 1.0, 0.4246], ["Ga", 0.1667, 0.1667, 0.4246], ["Ga", 0.3333, 0.5, 0.4246], ["Ga", 0.5, 0.8333, 0.4246], ["Ga", 0.5, 0.3333, 0.4246], ["Ga", 0.6667, 0.6667, 0.4246], ["Ga", 0.8333, 1.0, 0.4246], ["Ga", 0.6667, 0.1667, 0.4246], ["Ga", 0.8333, 0.5, 0.4246], ["Ga", 0.0, 0.8333, 0.4246], ["Ga", 1.0, 0.3333, 0.4246], ["N", 0.0, 0.5, 0.4112], ["N", 0.1667, 0.8333, 0.4112], ["N", 0.0, 0.0, 0.4112], ["N", 0.1667, 0.3333, 0.4112], ["N", 0.3333, 0.6667, 0.4112], ["N", 0.3333, 0.1667, 0.4112], ["N", 0.5, 0.5, 0.4112], ["N", 0.6667, 0.8333, 0.4112], ["N", 0.5, 0.0, 0.4112], ["N", 0.6667, 0.3333, 0.4112], ["N", 0.8333, 0.6667, 0.4112], ["N", 0.8333, 0.1667, 0.4112], ["Ga", 0.0, 0.5, 0.3702], ["Ga", 0.1667, 0.8333, 0.3702], ["Ga", 0.0, 0.0, 0.3702], ["Ga", 0.1667, 0.3333, 0.3702], ["Ga", 0.3333, 0.6667, 0.3702], ["Ga", 0.3333, 0.1667, 0.3702], ["Ga", 0.5, 0.5, 0.3702], ["Ga", 0.6667, 0.8333, 0.3702], ["Ga", 0.5, 0.0, 0.3702], ["Ga", 0.6667, 0.3333, 0.3702], ["Ga", 0.8333, 0.6667, 0.3702], ["Ga", 0.8333, 0.1667, 0.3702], ["N", 0.1667, 0.6667, 0.3568], ["N", 0.3333, 1.0, 0.3568], ["N", 0.1667, 0.1667, 0.3568], ["N", 0.3333, 0.5, 0.3568], ["N", 0.5, 0.8333, 0.3568], ["N", 0.5, 0.3333, 0.3568], ["N", 0.6667, 0.6667, 0.3568], ["N", 0.8333, 1.0, 0.3568], ["N", 0.6667, 0.1667, 0.3568], ["N", 0.8333, 0.5, 0.3568], ["N", 0.0, 0.8333, 0.3568], ["N", 1.0, 0.3333, 0.3568], ["H", 0.3333, 1.0, 0.3354], ["H", 0.1667, 0.1667, 0.3354], ["H", 0.3333, 0.5, 0.3354], ["H", 0.5, 0.8333, 0.3354], ["H", 0.6667, 0.6667, 0.3354], ["H", 0.6667, 0.1667, 0.3354], ["H", 0.8333, 0.5, 0.3354], ["H", 0.0, 0.8333, 0.3354], ["H", 1.0, 0.3333, 0.3354], ["Ga", 0.9997, 0.4999, 0.0008], ["Ga", 0.1658, 0.8307, 1.0], ["Ga", 0.9952, 0.9993, 0.0064], ["Ga", 0.1597, 0.3359, 0.9979], ["Ga", 0.3263, 0.6684, 0.9989], ["Ga", 0.3322, 0.1656, 0.0075], ["Ga", 0.4965, 0.5016, 0.0019], ["Ga", 0.6605, 0.8247, 0.0017], ["Ga", 0.5098, 0.0026, 0.9963], ["Ga", 0.6638, 0.3286, 0.0006], ["Ga", 0.83, 0.6688, 0.0009], ["Ga", 0.8362, 0.167, 0.999], ["N", 0.1636, 0.6679, 0.0154], ["N", 0.3365, 0.999, 0.0113], ["N", 0.1646, 0.1683, 0.0126], ["N", 0.3287, 0.5004, 0.0118], ["N", 0.4973, 0.8335, 0.012], ["N", 0.4973, 0.3336, 0.0149], ["N", 0.6634, 0.6608, 0.0154], ["N", 0.8271, 0.995, 0.0143], ["N", 0.6694, 0.1666, 0.0133], ["N", 0.8292, 0.4995, 0.0121], ["N", 0.0016, 0.8357, 0.0145], ["N", 0.9974, 0.3331, 0.0142], ["Ga", 0.1664, 0.6662, 0.0551], ["Ga", 0.3342, 0.9972, 0.0545], ["Ga", 0.1661, 0.1685, 0.0558], ["Ga", 0.3322, 0.5006, 0.0539], ["Ga", 0.4989, 0.8334, 0.0538], ["Ga", 0.502, 0.3354, 0.0559], ["Ga", 0.6668, 0.6661, 0.0556], ["Ga", 0.8309, 0.9998, 0.0554], ["Ga", 0.6672, 0.1663, 0.0541], ["Ga", 0.8334, 0.4999, 0.0541], ["Ga", 0.0006, 0.8322, 0.0555], ["Ga", 0.9993, 0.3334, 0.0545], ["N", 0.0, 0.5, 0.0678], ["N", 0.1667, 0.8333, 0.0678], ["N", 0.0, 0.0, 0.0678], ["N", 0.1667, 0.3333, 0.0678], ["N", 0.3333, 0.6667, 0.0678], ["N", 0.3333, 0.1667, 0.0678], ["N", 0.5, 0.5, 0.0678], ["N", 0.6667, 0.8333, 0.0678], ["N", 0.5, 0.0, 0.0678], ["N", 0.6667, 0.3333, 0.0678], ["N", 0.8333, 0.6667, 0.0678], ["N", 0.8333, 0.1667, 0.0678], ["Ga", 0.0, 0.5, 0.1088], ["Ga", 0.1667, 0.8333, 0.1088], ["Ga", 0.0, 0.0, 0.1088], ["Ga", 0.1667, 0.3333, 0.1088], ["Ga", 0.3333, 0.6667, 0.1088], ["Ga", 0.3333, 0.1667, 0.1088], ["Ga", 0.5, 0.5, 0.1088], ["Ga", 0.6667, 0.8333, 0.1088], ["Ga", 0.5, 0.0, 0.1088], ["Ga", 0.6667, 0.3333, 0.1088], ["Ga", 0.8333, 0.6667, 0.1088], ["Ga", 0.8333, 0.1667, 0.1088], ["N", 0.1667, 0.6667, 0.1222], ["N", 0.3333, 1.0, 0.1222], ["N", 0.1667, 0.1667, 0.1222], ["N", 0.3333, 0.5, 0.1222], ["N", 0.5, 0.8333, 0.1222], ["N", 0.5, 0.3333, 0.1222], ["N", 0.6667, 0.6667, 0.1222], ["N", 0.8333, 1.0, 0.1222], ["N", 0.6667, 0.1667, 0.1222], ["N", 0.8333, 0.5, 0.1222], ["N", 0.0, 0.8333, 0.1222], ["N", 1.0, 0.3333, 0.1222], ["Ga", 0.1667, 0.6667, 0.1632], ["Ga", 0.3333, 1.0, 0.1632], ["Ga", 0.1667, 0.1667, 0.1632], ["Ga", 0.3333, 0.5, 0.1632], ["Ga", 0.5, 0.8333, 0.1632], ["Ga", 0.5, 0.3333, 0.1632], ["Ga", 0.6667, 0.6667, 0.1632], ["Ga", 0.8333, 1.0, 0.1632], ["Ga", 0.6667, 0.1667, 0.1632], ["Ga", 0.8333, 0.5, 0.1632], ["Ga", 0.0, 0.8333, 0.1632], ["Ga", 1.0, 0.3333, 0.1632], ["N", 0.0, 0.5, 0.1767], ["N", 0.1667, 0.8333, 0.1767], ["N", 0.0, 0.0, 0.1767], ["N", 0.1667, 0.3333, 0.1767], ["N", 0.3333, 0.6667, 0.1767], ["N", 0.3333, 0.1667, 0.1767], ["N", 0.5, 0.5, 0.1767], ["N", 0.6667, 0.8333, 0.1767], ["N", 0.5, 0.0, 0.1767], ["N", 0.6667, 0.3333, 0.1767], ["N", 0.8333, 0.6667, 0.1767], ["N", 0.8333, 0.1667, 0.1767], ["Ga", 0.0, 0.5, 0.2177], ["Ga", 0.1667, 0.8333, 0.2177], ["Ga", 0.0, 0.0, 0.2177], ["Ga", 0.1667, 0.3333, 0.2177], ["Ga", 0.3333, 0.6667, 0.2177], ["Ga", 0.3333, 0.1667, 0.2177], ["Ga", 0.5, 0.5, 0.2177], ["Ga", 0.6667, 0.8333, 0.2177], ["Ga", 0.5, 0.0, 0.2177], ["Ga", 0.6667, 0.3333, 0.2177], ["Ga", 0.8333, 0.6667, 0.2177], ["Ga", 0.8333, 0.1667, 0.2177], ["N", 0.1667, 0.6667, 0.2311], ["N", 0.3333, 1.0, 0.2311], ["N", 0.1667, 0.1667, 0.2311], ["N", 0.3333, 0.5, 0.2311], ["N", 0.5, 0.8333, 0.2311], ["N", 0.5, 0.3333, 0.2311], ["N", 0.6667, 0.6667, 0.2311], ["N", 0.8333, 1.0, 0.2311], ["N", 0.6667, 0.1667, 0.2311], ["N", 0.8333, 0.5, 0.2311], ["N", 0.0, 0.8333, 0.2311], ["N", 1.0, 0.3333, 0.2311], ["H", 0.3333, 1.0, 0.2524], ["H", 0.1667, 0.1667, 0.2524], ["H", 0.3333, 0.5, 0.2524], ["H", 0.5, 0.8333, 0.2524], ["H", 0.6667, 0.6667, 0.2524], ["H", 0.6667, 0.1667, 0.2524], ["H", 0.8333, 0.5, 0.2524], ["H", 0.0, 0.8333, 0.2524], ["H", 1.0, 0.3333, 0.2524], ["B", 0.7637, 0.8879, 0.8287], ["O", 0.0807, 0.4572, 0.7843], ["B", 0.1499, 0.655, 0.959], ["B", 0.1836, 0.0139, 0.8893], ["O", 0.6093, 0.4699, 0.8958], ["O", 0.1837, 0.4508, 0.8564], ["O", 0.2686, 0.6525, 0.8064], ["O", 0.6306, 0.542, 0.7108], ["B", 0.3435, 0.1835, 0.6516], ["O", 0.8118, 0.1126, 0.767], ["N", 0.4581, 0.6059, 0.7194], ["O", 0.9043, 0.7605, 0.7729], ["N", 0.6577, 0.4037, 0.7454], ["B", 0.5619, 0.4009, 0.6346], ["B", 0.105, 0.2764, 0.8068], ["N", 0.5428, 0.0852, 0.7323], ["B", 0.5472, 0.3925, 0.958], ["B", 0.1747, 0.1211, 0.8126], ["O", 0.2508, 0.9549, 0.9021], ["B", 0.9907, 0.7564, 0.957], ["N", 0.0105, 0.0678, 0.6236], ["O", 0.6411, 0.762, 0.8235], ["B", 0.7493, 0.4226, 0.7689], ["B", 0.1052, 0.0645, 0.7742], ["B", 0.8961, 0.8755, 0.7632], ["B", 0.6534, 0.615, 0.8932], ["B", 0.851, 0.1544, 0.8271], ["O", 0.6095, 0.1963, 0.6865], ["B", 0.5121, 0.3315, 0.7505], ["O", 0.4767, 0.2014, 0.7691], ["N", 0.2621, 0.1185, 0.6276], ["B", 0.5919, 0.9902, 0.724], ["N", 0.1187, 0.7757, 0.96], ["O", 0.6648, 0.7779, 0.965], ["B", 0.6369, 0.4751, 0.811], ["B", 0.3585, 0.3894, 0.8166], ["B", 0.2082, 0.5134, 0.799], ["B", 0.111, 0.03, 0.6342], ["N", 0.8884, 0.4729, 0.7612], ["O", 0.2739, 0.87, 0.808], ["B", 0.8036, 0.2816, 0.8655], ["N", 0.3562, 0.7102, 0.6264], ["B", 0.6659, 0.398, 0.8871], ["O", 0.686, 0.9817, 0.93], ["O", 0.0356, 0.5257, 0.963], ["O", 0.5382, 0.9573, 0.6231], ["N", 0.0681, 0.6697, 0.7883], ["N", 0.6649, 0.804, 0.6926], ["N", 0.1087, 0.056, 0.8396], ["B", 0.3498, 0.7829, 0.7163], ["O", 0.3538, 0.6651, 0.8763], ["B", 0.5206, 0.1626, 0.9493], ["O", 0.0837, 0.7821, 0.7438], ["O", 0.873, 0.95, 0.9441], ["N", 0.7019, 0.4466, 0.6232], ["B", 0.7046, 0.9252, 0.6749], ["O", 0.5092, 0.0196, 0.8556], ["N", 0.0154, 0.9896, 0.7497], ["O", 0.9384, 0.4729, 0.6247], ["N", 0.4973, 0.2745, 0.6515], ["B", 0.2211, 0.8653, 0.7387], ["B", 0.057, 0.1122, 0.7322], ["B", 0.602, 0.1089, 0.8367], ["N", 0.6712, 0.3802, 0.7967], ["B", 0.9113, 0.6597, 0.6924], ["B", 0.7166, 0.4994, 0.722], ["B", 0.0464, 0.3522, 0.8523], ["N", 0.1653, 0.7851, 0.6278], ["N", 0.1315, 0.5274, 0.9011], ["B", 0.9117, 0.8193, 0.8937], ["B", 0.7937, 0.8175, 0.9551], ["N", 0.0312, 0.9343, 0.8836], ["O", 0.5052, 0.4781, 0.9615], ["N", 0.5414, 0.0503, 0.9578], ["B", 0.8493, 0.5227, 0.6288], ["O", 0.8558, 0.8883, 0.8477], ["B", 0.4921, 0.7203, 0.8796], ["B", 0.0139, 0.7387, 0.7694], ["N", 0.8323, 0.9424, 0.6632], ["O", 0.4824, 0.4561, 0.6262], ["N", 0.9469, 0.3361, 0.8734], ["B", 0.3857, 0.0257, 0.9119], ["B", 0.6253, 0.6334, 0.8207], ["B", 0.5472, 0.7484, 0.7101], ["N", 0.7151, 0.3236, 0.8781], ["B", 0.9203, 0.4745, 0.7292], ["B", 0.9948, 0.9619, 0.8551], ["N", 0.9843, 0.1863, 0.7286], ["O", 0.2678, 0.148, 0.8786], ["O", 0.5483, 0.6366, 0.8853], ["B", 0.2051, 0.7303, 0.8017], ["O", 0.7327, 0.0448, 0.7209], ["B", 0.7923, 0.8149, 0.6805], ["B", 0.2587, 0.7466, 0.6304], ["O", 0.8479, 0.7351, 0.686], ["B", 0.0048, 0.2653, 0.9483], ["N", 1.0, 0.26, 0.8276], ["N", 0.4883, 0.9821, 0.907], ["B", 0.5723, 0.9988, 0.9322], ["B", 0.0456, 0.7749, 0.6449], ["B", 0.2578, 0.9519, 0.7885], ["B", 0.0115, 0.5274, 0.7789], ["B", 0.3107, 0.5519, 0.7241], ["B", 0.5883, 0.2202, 0.659], ["B", 0.6634, 0.0612, 0.6409], ["N", 0.7912, 0.014, 0.8133], ["B", 0.4432, 0.0706, 0.7529], ["O", 0.2636, 0.1538, 0.6763], ["N", 0.2682, 0.8549, 0.71], ["N", 0.497, 0.8462, 0.7178], ["B", 0.2798, 0.3245, 0.7338], ["B", 0.2231, 0.547, 0.8789], ["B", 0.5667, 0.2356, 0.795], ["N", 0.0469, 0.7146, 0.6764], ["B", 0.8068, 0.0326, 0.9451], ["O", 0.7804, 0.8814, 0.7715], ["B", 0.5238, 0.953, 0.8793], ["O", 0.6057, 0.7829, 0.6228], ["B", 0.5097, 0.5131, 0.7238], ["N", 0.5937, 0.3025, 0.9616], ["O", 0.1335, 0.3207, 0.9603], ["N", 0.9906, 0.4133, 0.7199], ["B", 0.158, 0.7816, 0.6924], ["N", 0.8618, 0.7346, 0.9614], ["N", 0.7531, 0.1827, 0.8417], ["N", 0.5107, 0.4884, 0.8159], ["N", 0.1917, 0.0289, 0.7909], ["O", 0.0572, 0.9064, 0.648], ["N", 0.2067, 0.1807, 0.725], ["O", 0.7386, 0.6088, 0.8191], ["N", 0.2456, 0.4101, 0.8055], ["N", 0.2159, 0.4087, 0.7297], ["O", 0.6567, 0.1858, 0.6398], ["O", 0.2633, 0.6446, 0.7203], ["B", 0.5045, 0.8142, 0.6259], ["N", 0.7928, 0.7132, 0.8985], ["B", 0.795, 0.004, 0.7837], ["N", 0.3164, 0.9507, 0.7598], ["N", 0.091, 0.1606, 0.7913], ["O", 0.5432, 0.1287, 0.8116], ["B", 0.0601, 0.3417, 0.7256], ["O", 0.9057, 0.6713, 0.6312], ["N", 0.8553, 0.5476, 0.7123], ["B", 0.2919, 0.1663, 0.7039], ["O", 0.5748, 0.8635, 0.8761], ["O", 0.9834, 0.2884, 0.921], ["B", 0.8413, 0.1183, 0.7387], ["B", 0.0204, 0.3879, 0.9009], ["N", 0.429, 0.3876, 0.7409], ["O", 0.2862, 0.6912, 0.9625], ["B", 0.5272, 0.1591, 0.7089], ["B", 0.8851, 0.0279, 0.6387], ["O", 0.4241, 0.1411, 0.9287], ["N", 0.308, 0.246, 0.8267], ["O", 0.635, 0.9894, 0.667], ["N", 0.8742, 0.1585, 0.9615], ["O", 0.8004, 0.0863, 0.628], ["B", 0.2391, 0.1621, 0.8512], ["O", 0.4166, 0.1801, 0.7132]]}, "structure_after_r2scan": {"lattice_angstrom": [[9.567, 5.524, 0.0], [-9.567, 5.524, 0.0], [0.0, 0.0, 47.728]], "sites_fractional": [["Ga", 0.9973, 0.4979, 0.5876], ["Ga", 0.1637, 0.8296, 0.5901], ["Ga", 0.9972, 0.0037, 0.5874], ["Ga", 0.1552, 0.3102, 0.5877], ["Ga", 0.3327, 0.6644, 0.5875], ["Ga", 0.3337, 0.1667, 0.5905], ["Ga", 0.495, 0.4971, 0.5877], ["Ga", 0.664, 0.8279, 0.5859], ["Ga", 0.5028, 0.9998, 0.5859], ["Ga", 0.6758, 0.3464, 0.5901], ["Ga", 0.8168, 0.6465, 0.5885], ["Ga", 0.8302, 0.1618, 0.5878], ["N", 0.166, 0.6644, 0.5748], ["N", 0.3323, 0.9974, 0.576], ["N", 0.1695, 0.1596, 0.5722], ["N", 0.3228, 0.4903, 0.5764], ["N", 0.498, 0.8303, 0.5724], ["N", 0.5003, 0.3298, 0.5754], ["N", 0.6625, 0.6622, 0.5737], ["N", 0.8289, 0.9965, 0.5736], ["N", 0.6689, 0.1724, 0.5756], ["N", 0.8384, 0.4989, 0.5712], ["N", 0.9923, 0.8275, 0.5778], ["N", 0.9985, 0.3284, 0.5761], ["Ga", 0.1664, 0.6666, 0.5339], ["Ga", 0.3326, 0.0001, 0.5343], ["Ga", 0.1679, 0.1662, 0.5325], ["Ga", 0.332, 0.4987, 0.534], ["Ga", 0.4996, 0.8329, 0.5325], ["Ga", 0.5, 0.3318, 0.5344], ["Ga", 0.6669, 0.666, 0.5331], ["Ga", 0.8329, 0.9995, 0.533], ["Ga", 0.6674, 0.1689, 0.534], ["Ga", 0.8336, 0.4998, 0.5322], ["Ga", 0.9988, 0.8319, 0.5349], ["Ga", 0.0, 0.3333, 0.5338], ["N", 0.0, 0.5, 0.52], ["N", 0.1667, 0.8333, 0.52], ["N", 0.0, 0.0, 0.52], ["N", 0.1667, 0.3333, 0.52], ["N", 0.3333, 0.6667, 0.52], ["N", 0.3333, 0.1667, 0.52], ["N", 0.5, 0.5, 0.52], ["N", 0.6667, 0.8333, 0.52], ["N", 0.5, 0.0, 0.52], ["N", 0.6667, 0.3333, 0.52], ["N", 0.8333, 0.6667, 0.52], ["N", 0.8333, 0.1667, 0.52], ["Ga", 0.0, 0.5, 0.479], ["Ga", 0.1667, 0.8333, 0.479], ["Ga", 0.0, 0.0, 0.479], ["Ga", 0.1667, 0.3333, 0.479], ["Ga", 0.3333, 0.6667, 0.479], ["Ga", 0.3333, 0.1667, 0.479], ["Ga", 0.5, 0.5, 0.479], ["Ga", 0.6667, 0.8333, 0.479], ["Ga", 0.5, 0.0, 0.479], ["Ga", 0.6667, 0.3333, 0.479], ["Ga", 0.8333, 0.6667, 0.479], ["Ga", 0.8333, 0.1667, 0.479], ["N", 0.1667, 0.6667, 0.4656], ["N", 0.3333, 1.0, 0.4656], ["N", 0.1667, 0.1667, 0.4656], ["N", 0.3333, 0.5, 0.4656], ["N", 0.5, 0.8333, 0.4656], ["N", 0.5, 0.3333, 0.4656], ["N", 0.6667, 0.6667, 0.4656], ["N", 0.8333, 1.0, 0.4656], ["N", 0.6667, 0.1667, 0.4656], ["N", 0.8333, 0.5, 0.4656], ["N", 0.0, 0.8333, 0.4656], ["N", 1.0, 0.3333, 0.4656], ["Ga", 0.1667, 0.6667, 0.4246], ["Ga", 0.3333, 1.0, 0.4246], ["Ga", 0.1667, 0.1667, 0.4246], ["Ga", 0.3333, 0.5, 0.4246], ["Ga", 0.5, 0.8333, 0.4246], ["Ga", 0.5, 0.3333, 0.4246], ["Ga", 0.6667, 0.6667, 0.4246], ["Ga", 0.8333, 1.0, 0.4246], ["Ga", 0.6667, 0.1667, 0.4246], ["Ga", 0.8333, 0.5, 0.4246], ["Ga", 0.0, 0.8333, 0.4246], ["Ga", 1.0, 0.3333, 0.4246], ["N", 0.0, 0.5, 0.4112], ["N", 0.1667, 0.8333, 0.4112], ["N", 0.0, 0.0, 0.4112], ["N", 0.1667, 0.3333, 0.4112], ["N", 0.3333, 0.6667, 0.4112], ["N", 0.3333, 0.1667, 0.4112], ["N", 0.5, 0.5, 0.4112], ["N", 0.6667, 0.8333, 0.4112], ["N", 0.5, 0.0, 0.4112], ["N", 0.6667, 0.3333, 0.4112], ["N", 0.8333, 0.6667, 0.4112], ["N", 0.8333, 0.1667, 0.4112], ["Ga", 0.0, 0.5, 0.3702], ["Ga", 0.1667, 0.8333, 0.3702], ["Ga", 0.0, 0.0, 0.3702], ["Ga", 0.1667, 0.3333, 0.3702], ["Ga", 0.3333, 0.6667, 0.3702], ["Ga", 0.3333, 0.1667, 0.3702], ["Ga", 0.5, 0.5, 0.3702], ["Ga", 0.6667, 0.8333, 0.3702], ["Ga", 0.5, 0.0, 0.3702], ["Ga", 0.6667, 0.3333, 0.3702], ["Ga", 0.8333, 0.6667, 0.3702], ["Ga", 0.8333, 0.1667, 0.3702], ["N", 0.1667, 0.6667, 0.3568], ["N", 0.3333, 1.0, 0.3568], ["N", 0.1667, 0.1667, 0.3568], ["N", 0.3333, 0.5, 0.3568], ["N", 0.5, 0.8333, 0.3568], ["N", 0.5, 0.3333, 0.3568], ["N", 0.6667, 0.6667, 0.3568], ["N", 0.8333, 1.0, 0.3568], ["N", 0.6667, 0.1667, 0.3568], ["N", 0.8333, 0.5, 0.3568], ["N", 0.0, 0.8333, 0.3568], ["N", 1.0, 0.3333, 0.3568], ["H", 0.3333, 1.0, 0.3354], ["H", 0.1667, 0.1667, 0.3354], ["H", 0.3333, 0.5, 0.3354], ["H", 0.5, 0.8333, 0.3354], ["H", 0.6667, 0.6667, 0.3354], ["H", 0.6667, 0.1667, 0.3354], ["H", 0.8333, 0.5, 0.3354], ["H", 0.0, 0.8333, 0.3354], ["H", 1.0, 0.3333, 0.3354], ["Ga", 0.0049, 0.5055, 0.9999], ["Ga", 0.1613, 0.8271, 0.9965], ["Ga", 0.9873, 0.9996, 0.0004], ["Ga", 0.1613, 0.3387, 0.9978], ["Ga", 0.3234, 0.6689, 0.9972], ["Ga", 0.3303, 0.1646, 0.0059], ["Ga", 0.4965, 0.5018, 0.0011], ["Ga", 0.6572, 0.8238, 0.0017], ["Ga", 0.5116, 0.0051, 0.9958], ["Ga", 0.6661, 0.3324, 0.0008], ["Ga", 0.8302, 0.6672, 0.0007], ["Ga", 0.8375, 0.1718, 0.0005], ["N", 0.1653, 0.6722, 0.0149], ["N", 0.3348, 0.9979, 0.0103], ["N", 0.161, 0.1662, 0.0114], ["N", 0.3304, 0.5025, 0.012], ["N", 0.4953, 0.8338, 0.0118], ["N", 0.4961, 0.333, 0.0146], ["N", 0.6633, 0.6606, 0.0153], ["N", 0.8236, 0.9947, 0.0144], ["N", 0.6688, 0.1694, 0.0138], ["N", 0.832, 0.501, 0.0126], ["N", 0.0004, 0.8395, 0.013], ["N", 0.0006, 0.3378, 0.0148], ["Ga", 0.1666, 0.6673, 0.0544], ["Ga", 0.3334, 0.9964, 0.0535], ["Ga", 0.1642, 0.1673, 0.0544], ["Ga", 0.3323, 0.501, 0.0533], ["Ga", 0.4984, 0.8332, 0.0532], ["Ga", 0.5012, 0.3351, 0.0553], ["Ga", 0.6667, 0.6659, 0.0553], ["Ga", 0.8317, 0.9994, 0.0547], ["Ga", 0.6671, 0.1667, 0.0542], ["Ga", 0.8342, 0.5003, 0.0539], ["Ga", 0.0012, 0.8343, 0.0539], ["Ga", 0.0001, 0.3344, 0.0545], ["N", 0.0, 0.5, 0.0678], ["N", 0.1667, 0.8333, 0.0678], ["N", 0.0, 0.0, 0.0678], ["N", 0.1667, 0.3333, 0.0678], ["N", 0.3333, 0.6667, 0.0678], ["N", 0.3333, 0.1667, 0.0678], ["N", 0.5, 0.5, 0.0678], ["N", 0.6667, 0.8333, 0.0678], ["N", 0.5, 0.0, 0.0678], ["N", 0.6667, 0.3333, 0.0678], ["N", 0.8333, 0.6667, 0.0678], ["N", 0.8333, 0.1667, 0.0678], ["Ga", 0.0, 0.5, 0.1088], ["Ga", 0.1667, 0.8333, 0.1088], ["Ga", 0.0, 0.0, 0.1088], ["Ga", 0.1667, 0.3333, 0.1088], ["Ga", 0.3333, 0.6667, 0.1088], ["Ga", 0.3333, 0.1667, 0.1088], ["Ga", 0.5, 0.5, 0.1088], ["Ga", 0.6667, 0.8333, 0.1088], ["Ga", 0.5, 0.0, 0.1088], ["Ga", 0.6667, 0.3333, 0.1088], ["Ga", 0.8333, 0.6667, 0.1088], ["Ga", 0.8333, 0.1667, 0.1088], ["N", 0.1667, 0.6667, 0.1222], ["N", 0.3333, 1.0, 0.1222], ["N", 0.1667, 0.1667, 0.1222], ["N", 0.3333, 0.5, 0.1222], ["N", 0.5, 0.8333, 0.1222], ["N", 0.5, 0.3333, 0.1222], ["N", 0.6667, 0.6667, 0.1222], ["N", 0.8333, 1.0, 0.1222], ["N", 0.6667, 0.1667, 0.1222], ["N", 0.8333, 0.5, 0.1222], ["N", 0.0, 0.8333, 0.1222], ["N", 1.0, 0.3333, 0.1222], ["Ga", 0.1667, 0.6667, 0.1632], ["Ga", 0.3333, 1.0, 0.1632], ["Ga", 0.1667, 0.1667, 0.1632], ["Ga", 0.3333, 0.5, 0.1632], ["Ga", 0.5, 0.8333, 0.1632], ["Ga", 0.5, 0.3333, 0.1632], ["Ga", 0.6667, 0.6667, 0.1632], ["Ga", 0.8333, 1.0, 0.1632], ["Ga", 0.6667, 0.1667, 0.1632], ["Ga", 0.8333, 0.5, 0.1632], ["Ga", 0.0, 0.8333, 0.1632], ["Ga", 1.0, 0.3333, 0.1632], ["N", 0.0, 0.5, 0.1767], ["N", 0.1667, 0.8333, 0.1767], ["N", 0.0, 0.0, 0.1767], ["N", 0.1667, 0.3333, 0.1767], ["N", 0.3333, 0.6667, 0.1767], ["N", 0.3333, 0.1667, 0.1767], ["N", 0.5, 0.5, 0.1767], ["N", 0.6667, 0.8333, 0.1767], ["N", 0.5, 0.0, 0.1767], ["N", 0.6667, 0.3333, 0.1767], ["N", 0.8333, 0.6667, 0.1767], ["N", 0.8333, 0.1667, 0.1767], ["Ga", 0.0, 0.5, 0.2177], ["Ga", 0.1667, 0.8333, 0.2177], ["Ga", 0.0, 0.0, 0.2177], ["Ga", 0.1667, 0.3333, 0.2177], ["Ga", 0.3333, 0.6667, 0.2177], ["Ga", 0.3333, 0.1667, 0.2177], ["Ga", 0.5, 0.5, 0.2177], ["Ga", 0.6667, 0.8333, 0.2177], ["Ga", 0.5, 0.0, 0.2177], ["Ga", 0.6667, 0.3333, 0.2177], ["Ga", 0.8333, 0.6667, 0.2177], ["Ga", 0.8333, 0.1667, 0.2177], ["N", 0.1667, 0.6667, 0.2311], ["N", 0.3333, 1.0, 0.2311], ["N", 0.1667, 0.1667, 0.2311], ["N", 0.3333, 0.5, 0.2311], ["N", 0.5, 0.8333, 0.2311], ["N", 0.5, 0.3333, 0.2311], ["N", 0.6667, 0.6667, 0.2311], ["N", 0.8333, 1.0, 0.2311], ["N", 0.6667, 0.1667, 0.2311], ["N", 0.8333, 0.5, 0.2311], ["N", 0.0, 0.8333, 0.2311], ["N", 1.0, 0.3333, 0.2311], ["H", 0.3333, 1.0, 0.2524], ["H", 0.1667, 0.1667, 0.2524], ["H", 0.3333, 0.5, 0.2524], ["H", 0.5, 0.8333, 0.2524], ["H", 0.6667, 0.6667, 0.2524], ["H", 0.6667, 0.1667, 0.2524], ["H", 0.8333, 0.5, 0.2524], ["H", 0.0, 0.8333, 0.2524], ["H", 1.0, 0.3333, 0.2524], ["B", 0.8174, 0.9744, 0.8299], ["O", 0.136, 0.5468, 0.7926], ["B", 0.1589, 0.616, 0.9485], ["B", 0.227, 0.0538, 0.8886], ["O", 0.6566, 0.522, 0.908], ["O", 0.2199, 0.523, 0.8711], ["O", 0.3191, 0.7444, 0.8151], ["O", 0.6929, 0.6469, 0.7209], ["B", 0.3686, 0.2254, 0.6527], ["O", 0.8631, 0.2035, 0.7688], ["N", 0.5127, 0.6994, 0.7275], ["O", 0.9673, 0.8609, 0.778], ["N", 0.7129, 0.4953, 0.7529], ["B", 0.5846, 0.4424, 0.6336], ["B", 0.1607, 0.3679, 0.8146], ["N", 0.5861, 0.1797, 0.7331], ["B", 0.5609, 0.4027, 0.9565], ["B", 0.2296, 0.2121, 0.8177], ["O", 0.292, 0.9833, 0.8976], ["B", 0.9865, 0.75, 0.9552], ["N", 0.0347, 0.1146, 0.6225], ["O", 0.6971, 0.8494, 0.8232], ["B", 0.8031, 0.507, 0.776], ["B", 0.1681, 0.1662, 0.7791], ["B", 0.9594, 0.9738, 0.7669], ["B", 0.692, 0.662, 0.9002], ["B", 0.9054, 0.2379, 0.8316], ["O", 0.6465, 0.2539, 0.6852], ["B", 0.5675, 0.4209, 0.7568], ["O", 0.5308, 0.2891, 0.7734], ["N", 0.2831, 0.1555, 0.629], ["B", 0.6426, 0.0875, 0.7264], ["N", 0.1156, 0.7759, 0.9572], ["O", 0.6605, 0.7709, 0.965], ["B", 0.6895, 0.5574, 0.8175], ["B", 0.4119, 0.4763, 0.8249], ["B", 0.2615, 0.6052, 0.8081], ["B", 0.1322, 0.0676, 0.6342], ["N", 0.9416, 0.5556, 0.7683], ["O", 0.327, 0.9633, 0.8124], ["B", 0.8352, 0.3422, 0.8708], ["N", 0.3707, 0.7304, 0.627], ["B", 0.6988, 0.4428, 0.8961], ["O", 0.7096, 0.9891, 0.9325], ["O", 0.0359, 0.5139, 0.9631], ["O", 0.5509, 0.9783, 0.6239], ["N", 0.1238, 0.7601, 0.7933], ["N", 0.7202, 0.8913, 0.6996], ["N", 0.1562, 0.1346, 0.8434], ["B", 0.4022, 0.8722, 0.7205], ["O", 0.3867, 0.7126, 0.8966], ["B", 0.5412, 0.1771, 0.9495], ["O", 0.1387, 0.869, 0.7485], ["O", 0.8867, 0.9535, 0.9549], ["N", 0.7278, 0.4937, 0.6205], ["B", 0.7426, 0.9911, 0.6779], ["O", 0.5639, 0.0603, 0.8552], ["N", 0.0817, 0.0903, 0.7541], ["O", 0.9564, 0.4995, 0.6247], ["N", 0.5229, 0.3166, 0.6499], ["B", 0.2746, 0.9551, 0.743], ["B", 0.1142, 0.2038, 0.7346], ["B", 0.6506, 0.1715, 0.8393], ["N", 0.7201, 0.4592, 0.8036], ["B", 0.9599, 0.7386, 0.6983], ["B", 0.7732, 0.5944, 0.7305], ["B", 0.0865, 0.4289, 0.8615], ["N", 0.1811, 0.8073, 0.6303], ["N", 0.1469, 0.5747, 0.9172], ["B", 0.9538, 0.8661, 0.893], ["B", 0.7919, 0.8075, 0.9576], ["N", 0.0746, 0.9834, 0.8838], ["O", 0.5074, 0.4773, 0.9617], ["N", 0.5622, 0.0641, 0.958], ["B", 0.8769, 0.5582, 0.6314], ["O", 0.9008, 0.9718, 0.8508], ["B", 0.5203, 0.7548, 0.8894], ["B", 0.0723, 0.8317, 0.7745], ["N", 0.8672, 0.004, 0.6649], ["O", 0.5028, 0.4952, 0.6255], ["N", 0.9772, 0.41, 0.8801], ["B", 0.4208, 0.0516, 0.91], ["B", 0.6806, 0.7198, 0.8241], ["B", 0.6012, 0.8401, 0.7176], ["N", 0.7305, 0.3585, 0.8847], ["B", 0.9731, 0.5599, 0.7362], ["B", 0.04, 0.034, 0.8574], ["N", 0.0377, 0.2736, 0.7304], ["O", 0.315, 0.1938, 0.8821], ["O", 0.577, 0.6721, 0.8952], ["B", 0.258, 0.8225, 0.8076], ["O", 0.7835, 0.1473, 0.7225], ["B", 0.8374, 0.8895, 0.6858], ["B", 0.2734, 0.7665, 0.6325], ["O", 0.8951, 0.811, 0.6901], ["B", 0.0103, 0.2895, 0.9503], ["N", 0.0531, 0.3444, 0.8355], ["N", 0.5303, 0.0169, 0.9064], ["B", 0.6, 0.0174, 0.9324], ["B", 0.0685, 0.808, 0.6492], ["B", 0.3143, 0.0461, 0.7926], ["B", 0.0664, 0.6154, 0.7857], ["B", 0.3634, 0.6415, 0.7299], ["B", 0.613, 0.262, 0.6582], ["B", 0.6779, 0.0929, 0.6406], ["N", 0.8504, 0.1034, 0.8152], ["B", 0.4949, 0.1633, 0.756], ["O", 0.2975, 0.1975, 0.6781], ["N", 0.3194, 0.9431, 0.7139], ["N", 0.5502, 0.9392, 0.7228], ["B", 0.3362, 0.4127, 0.7373], ["B", 0.2515, 0.6055, 0.8957], ["B", 0.6168, 0.3158, 0.8009], ["N", 0.0949, 0.7925, 0.6816], ["B", 0.8242, 0.0401, 0.9494], ["O", 0.8394, 0.9771, 0.7723], ["B", 0.565, 0.9867, 0.8786], ["O", 0.623, 0.808, 0.6239], ["B", 0.5656, 0.6076, 0.7322], ["N", 0.6114, 0.3161, 0.9617], ["O", 0.1431, 0.3388, 0.9602], ["N", 0.0449, 0.5021, 0.7259], ["B", 0.2072, 0.8648, 0.6971], ["N", 0.8515, 0.7167, 0.961], ["N", 0.7998, 0.2557, 0.8456], ["N", 0.5647, 0.5725, 0.8232], ["N", 0.254, 0.1284, 0.7952], ["O", 0.0653, 0.935, 0.6433], ["N", 0.2642, 0.2732, 0.7252], ["O", 0.7936, 0.6945, 0.8227], ["N", 0.3003, 0.5032, 0.8155], ["N", 0.2706, 0.4969, 0.7342], ["O", 0.6655, 0.2149, 0.6374], ["O", 0.3163, 0.7329, 0.7235], ["B", 0.5198, 0.8359, 0.6271], ["N", 0.8325, 0.766, 0.8995], ["B", 0.8515, 0.0973, 0.7855], ["N", 0.3715, 0.0426, 0.7637], ["N", 0.1513, 0.2601, 0.7966], ["O", 0.5903, 0.2029, 0.8157], ["B", 0.1149, 0.4299, 0.7294], ["O", 0.9287, 0.6896, 0.642], ["N", 0.9085, 0.6342, 0.7195], ["B", 0.3456, 0.2525, 0.7046], ["O", 0.5967, 0.8825, 0.8762], ["O", 0.9755, 0.321, 0.9248], ["B", 0.8943, 0.2117, 0.7405], ["B", 0.0291, 0.4397, 0.909], ["N", 0.4819, 0.4745, 0.7467], ["O", 0.2929, 0.6786, 0.9608], ["B", 0.575, 0.2497, 0.709], ["B", 0.9094, 0.0751, 0.6392], ["O", 0.446, 0.1567, 0.9289], ["N", 0.3599, 0.3303, 0.8339], ["O", 0.6588, 0.0354, 0.6675], ["N", 0.8914, 0.1694, 0.964], ["O", 0.815, 0.1194, 0.6272], ["B", 0.2878, 0.2309, 0.8562], ["O", 0.4851, 0.2998, 0.7101]]}, "definitions": "The barrier for holes is the channel's valence edge less the insulator's, and that for electrons is the insulator's conduction edge less the channel's. By our own rule, the glass's valence edge passes over one filled level for every 20 anions, which in oxides usually puts it 0.2 to 0.7 eV under the highest, and with nitrogen can put it further. Its conduction edge passes over up to as many empty levels that are spread over fewer than ten atoms.", "notes_on_the_results": {"why_null": "Most of this design's stacks have no gap, so charge can cross their interfaces and pin the line-up. The mean barriers are left null, as are those of each stack with no gap."}, "run_times": ["r²SCAN and HSE06 on the channel's crystal (4 atoms): 11 s on 16 vCPUs (Intel Xeon).", "melt, quench and vibrations of the glass with PET-MAD, 6 runs (143 atoms): 3,389 to 4,560 s each on 4 vCPUs (AMD EPYC).", "r²SCAN relaxation of the glass in the DFT code, 6 runs (143 atoms): 222 to 706 s each on 16 vCPUs (AMD EPYC).", "levels of the glass in the DFT code, once with HSE06 and twice with dielectric-dependent PBE0, 6 runs (143 atoms): 237 to 457 s each on 16 vCPUs (AMD EPYC, Intel Xeon).", "melt and quench of the insulator on the channel with PET-MAD, 10 runs (327 atoms): 927 to 4,980 s each on 16 vCPUs (AMD EPYC, Intel Xeon).", "r²SCAN relaxation of the stack in the DFT code, 10 runs (417 atoms): 541 to 2,283 s each on 16 vCPUs (AMD EPYC, Intel Xeon)."]}